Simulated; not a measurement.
{"material": "amorphous Al₀.₆Ti₀.₄O₁.₇ on 4H-SiC", "family": "amorphous insulators on GaN and silicon carbide", "design": {"channel": "4H-SiC", "host": "Al", "guest": "Ti", "share": 0.4, "nitrogen": 0}, "what": "one periodic stack of amorphous Al₀.₆Ti₀.₄O₁.₇ and 4H-SiC(0001), with two interfaces", "formula": "Al24Ti16C120H24O80Si120", "method": "Quenched from the melt with the learned potential PET-MAD, and partly relaxed in r²SCAN with the channel's inner planes held. The barriers use this stack's line-up, HSE06 edges for the channel, and dielectric-dependent PBE0 edges for the vibrating glass. The channel is two mirrored halves, whose backs are capped with hydrogen and face each other across a gap.", "check_against_measurements": {"summary": "Barriers for holes were compared with 18 photoemission values from three groups, mostly of simple oxides on GaN. A change of insulator within one group's values was 0.63 eV off, against 1.03 eV for predicting no change, but among the metal oxides alone it was hardly better than predicting no change. Barriers for electrons failed the same check (1.6 eV off, no better than no change), and oxynitrides, the interface's own dipole and the other properties are unchecked.", "properties": {"barrier for holes": {"bar": "missed, with an error in a change of 0.63 eV, where 0.5 was allowed and predicting no change gives 1.03", "least_change_taken_as_resolved": "0.65 eV"}}, "failed": {"barrier for electrons": "an error in a change of 1.63 eV, against a bar of 0.50 and 1.60 for predicting no change"}}, "known_limit": "Against 12 measured cases on GaN and SiC, ten of this method's conduction edges were within about 0.8 eV, as often high as low. MgO's was about 3 eV too low, and that of an oxide of Al and Ti 1.5 eV too high. So a change in the barrier for electrons between insulators was no better than predicting none.", "caveats": ["By our own rule, a cell is partly crystallised if its cations' strongest Bragg peak is over half a perfect crystal's. Glassy ones have 0.15 to 0.4 of it, and some lie between.", "The hybrid's gaps of these glasses can miss those of real films by about 2 eV either way. Silica's is 9.9 eV against a measured 8.9 (Afanas'ev and Stesmans, 2000), and MgO's barriers on GaN are 2.3 eV for holes and 0.1 for electrons, against a measured 1.2 and 2.8 (Supardan and colleagues, 2019)."], "why_null": "On GaN, this method put the conduction edge about 3 eV too low for MgO, and 1.5 eV too high for an oxide of Al and Ti, so it gives no barrier for electrons for insulators like those.", "against_photoemission": "This very pair wasn't compared. In the check's Al₂O₃ on 4H-SiC, the insulator's conduction edge over the channel's valence edge is 0.82 eV below one group's measured value, and the barrier for holes is 0.71 eV above one group's measured value. This design may miss by another amount.", "quench_ps": 13.8, "partly_crystallised": false, "strongest_bragg_peak_of_the_cations": 0.223, "barriers_ev": {"electrons": null, "holes": 2.8}, "r2scan_gap_at_one_k_point_ev": 1.284, "largest_force_left_ev_angstrom": 0.298, "structure_from_learned_potential": {"lattice_angstrom": [[9.228, 5.328, 0.0], [-9.228, 5.328, 0.0], [0.0, 0.0, 44.779]], "sites_fractional": [["Si", 0.999, 0.5031, 0.6116], ["Si", 0.168, 0.8361, 0.609], ["Si", 0.0027, 0.0073, 0.612], ["Si", 0.1704, 0.3335, 0.6136], ["Si", 0.3421, 0.6722, 0.614], ["Si", 0.3321, 0.1679, 0.6113], ["Si", 0.5054, 0.5034, 0.6135], ["Si", 0.6693, 0.8388, 0.6122], ["Si", 0.4981, 0.0007, 0.6117], ["Si", 0.664, 0.3352, 0.611], ["Si", 0.8342, 0.6741, 0.6108], ["Si", 0.8355, 0.1747, 0.6122], ["C", 0.1697, 0.6675, 0.5984], ["C", 0.3347, 0.0028, 0.5971], ["C", 0.1685, 0.1697, 0.5969], ["C", 0.3372, 0.5027, 0.5998], ["C", 0.5036, 0.838, 0.5977], ["C", 0.4986, 0.3356, 0.5977], ["C", 0.6677, 0.6712, 0.5981], ["C", 0.8344, 0.0057, 0.5985], ["C", 0.6657, 0.1684, 0.5982], ["C", 0.8329, 0.5042, 0.5978], ["C", 0.0008, 0.8377, 0.5971], ["C", 0.0041, 0.3387, 0.5986], ["Si", 0.1674, 0.6661, 0.556], ["Si", 0.3337, 0.0007, 0.5553], ["Si", 0.167, 0.1674, 0.5556], ["Si", 0.334, 0.5002, 0.5569], ["Si", 0.5007, 0.834, 0.5559], ["Si", 0.4992, 0.3339, 0.5558], ["Si", 0.6664, 0.6672, 0.5558], ["Si", 0.8334, 0.0012, 0.5561], ["Si", 0.6663, 0.1664, 0.5559], ["Si", 0.8332, 0.5007, 0.5556], ["Si", 0.9999, 0.8342, 0.5553], ["Si", 0.0012, 0.3343, 0.5562], ["C", 0.1667, 0.5, 0.5418], ["C", 0.3333, 0.8333, 0.5418], ["C", 0.1667, 1.0, 0.5418], ["C", 0.3333, 0.3333, 0.5418], ["C", 0.5, 0.6667, 0.5418], ["C", 0.5, 0.1667, 0.5418], ["C", 0.6667, 0.5, 0.5418], ["C", 0.8333, 0.8333, 0.5418], ["C", 0.6667, 1.0, 0.5418], ["C", 0.8333, 0.3333, 0.5418], ["C", 0.0, 0.6667, 0.5418], ["C", 0.0, 0.1667, 0.5418], ["Si", 0.1667, 0.5, 0.4995], ["Si", 0.3333, 0.8333, 0.4995], ["Si", 0.1667, 1.0, 0.4995], ["Si", 0.3333, 0.3333, 0.4995], ["Si", 0.5, 0.6667, 0.4995], ["Si", 0.5, 0.1667, 0.4995], ["Si", 0.6667, 0.5, 0.4995], ["Si", 0.8333, 0.8333, 0.4995], ["Si", 0.6667, 1.0, 0.4995], ["Si", 0.8333, 0.3333, 0.4995], ["Si", 0.0, 0.6667, 0.4995], ["Si", 0.0, 0.1667, 0.4995], ["C", 0.1667, 0.6667, 0.4854], ["C", 0.3333, 0.0, 0.4854], ["C", 0.1667, 0.1667, 0.4854], ["C", 0.3333, 0.5, 0.4854], ["C", 0.5, 0.8333, 0.4854], ["C", 0.5, 0.3333, 0.4854], ["C", 0.6667, 0.6667, 0.4854], ["C", 0.8333, 0.0, 0.4854], ["C", 0.6667, 0.1667, 0.4854], ["C", 0.8333, 0.5, 0.4854], ["C", 0.0, 0.8333, 0.4854], ["C", 0.0, 0.3333, 0.4854], ["Si", 0.1667, 0.6667, 0.4433], ["Si", 0.3333, 0.0, 0.4433], ["Si", 0.1667, 0.1667, 0.4433], ["Si", 0.3333, 0.5, 0.4433], ["Si", 0.5, 0.8333, 0.4433], ["Si", 0.5, 0.3333, 0.4433], ["Si", 0.6667, 0.6667, 0.4433], ["Si", 0.8333, 0.0, 0.4433], ["Si", 0.6667, 0.1667, 0.4433], ["Si", 0.8333, 0.5, 0.4433], ["Si", 0.0, 0.8333, 0.4433], ["Si", 0.0, 0.3333, 0.4433], ["C", 1.0, 0.5, 0.4294], ["C", 0.1667, 0.8333, 0.4294], ["C", 0.0, 0.0, 0.4294], ["C", 0.1667, 0.3333, 0.4294], ["C", 0.3333, 0.6667, 0.4294], ["C", 0.3333, 0.1667, 0.4294], ["C", 0.5, 0.5, 0.4294], ["C", 0.6667, 0.8333, 0.4294], ["C", 0.5, 1.0, 0.4294], ["C", 0.6667, 0.3333, 0.4294], ["C", 0.8333, 0.6667, 0.4294], ["C", 0.8333, 0.1667, 0.4294], ["Si", 1.0, 0.5, 0.3871], ["Si", 0.1667, 0.8333, 0.3871], ["Si", 0.0, 0.0, 0.3871], ["Si", 0.1667, 0.3333, 0.3871], ["Si", 0.3333, 0.6667, 0.3871], ["Si", 0.3333, 0.1667, 0.3871], ["Si", 0.5, 0.5, 0.3871], ["Si", 0.6667, 0.8333, 0.3871], ["Si", 0.5, 1.0, 0.3871], ["Si", 0.6667, 0.3333, 0.3871], ["Si", 0.8333, 0.6667, 0.3871], ["Si", 0.8333, 0.1667, 0.3871], ["C", 0.1667, 0.6667, 0.373], ["C", 0.3333, 0.0, 0.373], ["C", 0.1667, 0.1667, 0.373], ["C", 0.3333, 0.5, 0.373], ["C", 0.5, 0.8333, 0.373], ["C", 0.5, 0.3333, 0.373], ["C", 0.6667, 0.6667, 0.373], ["C", 0.8333, 0.0, 0.373], ["C", 0.6667, 0.1667, 0.373], ["C", 0.8333, 0.5, 0.373], ["C", 0.0, 0.8333, 0.373], ["C", 0.0, 0.3333, 0.373], ["H", 0.1667, 0.6667, 0.3491], ["H", 0.3333, 0.0, 0.3491], ["H", 0.1667, 0.1667, 0.3491], ["H", 0.3333, 0.5, 0.3491], ["H", 0.5, 0.8333, 0.3491], ["H", 0.5, 0.3333, 0.3491], ["H", 0.6667, 0.6667, 0.3491], ["H", 0.8333, 0.0, 0.3491], ["H", 0.6667, 0.1667, 0.3491], ["H", 0.8333, 0.5, 0.3491], ["H", 0.0, 0.8333, 0.3491], ["H", 0.0, 0.3333, 0.3491], ["Si", 0.9994, 0.5001, 0.0007], ["Si", 0.1652, 0.8314, 0.9985], ["Si", 0.9978, 0.0054, 0.9981], ["Si", 0.1648, 0.3332, 0.9993], ["Si", 0.3316, 0.6676, 0.0013], ["Si", 0.3302, 0.1662, 0.9971], ["Si", 0.498, 0.4999, 0.0004], ["Si", 0.663, 0.834, 0.0014], ["Si", 0.4968, 0.0003, 0.0007], ["Si", 0.6602, 0.3331, 0.9977], ["Si", 0.8336, 0.6692, 0.0004], ["Si", 0.8316, 0.1674, 0.0019], ["C", 0.1647, 0.6671, 0.0148], ["C", 0.3294, 0.0001, 0.0127], ["C", 0.1661, 0.1671, 0.0133], ["C", 0.3319, 0.5001, 0.0136], ["C", 0.4975, 0.8334, 0.015], ["C", 0.4954, 0.332, 0.0134], ["C", 0.665, 0.6671, 0.014], ["C", 0.8307, 0.9995, 0.0147], ["C", 0.6649, 0.1693, 0.0139], ["C", 0.8305, 0.4996, 0.0127], ["C", 0.0003, 0.8369, 0.0124], ["C", 0.9987, 0.3337, 0.0144], ["Si", 0.1664, 0.6671, 0.0565], ["Si", 0.3322, 0.0002, 0.0555], ["Si", 0.167, 0.1666, 0.0555], ["Si", 0.3329, 0.4995, 0.0561], ["Si", 0.4996, 0.8334, 0.0567], ["Si", 0.4987, 0.3325, 0.0557], ["Si", 0.6664, 0.6666, 0.0564], ["Si", 0.8332, 0.9998, 0.0565], ["Si", 0.6663, 0.1676, 0.0561], ["Si", 0.8325, 0.4996, 0.0557], ["Si", 0.0006, 0.8345, 0.0555], ["Si", 0.9999, 0.3334, 0.0564], ["C", 0.1667, 0.5, 0.0702], ["C", 0.3333, 0.8333, 0.0702], ["C", 0.1667, 1.0, 0.0702], ["C", 0.3333, 0.3333, 0.0702], ["C", 0.5, 0.6667, 0.0702], ["C", 0.5, 0.1667, 0.0702], ["C", 0.6667, 0.5, 0.0702], ["C", 0.8333, 0.8333, 0.0702], ["C", 0.6667, 1.0, 0.0702], ["C", 0.8333, 0.3333, 0.0702], ["C", 0.0, 0.6667, 0.0702], ["C", 0.0, 0.1667, 0.0702], ["Si", 0.1667, 0.5, 0.1125], ["Si", 0.3333, 0.8333, 0.1125], ["Si", 0.1667, 1.0, 0.1125], ["Si", 0.3333, 0.3333, 0.1125], ["Si", 0.5, 0.6667, 0.1125], ["Si", 0.5, 0.1667, 0.1125], ["Si", 0.6667, 0.5, 0.1125], ["Si", 0.8333, 0.8333, 0.1125], ["Si", 0.6667, 1.0, 0.1125], ["Si", 0.8333, 0.3333, 0.1125], ["Si", 0.0, 0.6667, 0.1125], ["Si", 0.0, 0.1667, 0.1125], ["C", 0.1667, 0.6667, 0.1265], ["C", 0.3333, 0.0, 0.1265], ["C", 0.1667, 0.1667, 0.1265], ["C", 0.3333, 0.5, 0.1265], ["C", 0.5, 0.8333, 0.1265], ["C", 0.5, 0.3333, 0.1265], ["C", 0.6667, 0.6667, 0.1265], ["C", 0.8333, 0.0, 0.1265], ["C", 0.6667, 0.1667, 0.1265], ["C", 0.8333, 0.5, 0.1265], ["C", 0.0, 0.8333, 0.1265], ["C", 0.0, 0.3333, 0.1265], ["Si", 0.1667, 0.6667, 0.1687], ["Si", 0.3333, 0.0, 0.1687], ["Si", 0.1667, 0.1667, 0.1687], ["Si", 0.3333, 0.5, 0.1687], ["Si", 0.5, 0.8333, 0.1687], ["Si", 0.5, 0.3333, 0.1687], ["Si", 0.6667, 0.6667, 0.1687], ["Si", 0.8333, 0.0, 0.1687], ["Si", 0.6667, 0.1667, 0.1687], ["Si", 0.8333, 0.5, 0.1687], ["Si", 0.0, 0.8333, 0.1687], ["Si", 0.0, 0.3333, 0.1687], ["C", 1.0, 0.5, 0.1826], ["C", 0.1667, 0.8333, 0.1826], ["C", 0.0, 0.0, 0.1826], ["C", 0.1667, 0.3333, 0.1826], ["C", 0.3333, 0.6667, 0.1826], ["C", 0.3333, 0.1667, 0.1826], ["C", 0.5, 0.5, 0.1826], ["C", 0.6667, 0.8333, 0.1826], ["C", 0.5, 1.0, 0.1826], ["C", 0.6667, 0.3333, 0.1826], ["C", 0.8333, 0.6667, 0.1826], ["C", 0.8333, 0.1667, 0.1826], ["Si", 1.0, 0.5, 0.2249], ["Si", 0.1667, 0.8333, 0.2249], ["Si", 0.0, 0.0, 0.2249], ["Si", 0.1667, 0.3333, 0.2249], ["Si", 0.3333, 0.6667, 0.2249], ["Si", 0.3333, 0.1667, 0.2249], ["Si", 0.5, 0.5, 0.2249], ["Si", 0.6667, 0.8333, 0.2249], ["Si", 0.5, 1.0, 0.2249], ["Si", 0.6667, 0.3333, 0.2249], ["Si", 0.8333, 0.6667, 0.2249], ["Si", 0.8333, 0.1667, 0.2249], ["C", 0.1667, 0.6667, 0.239], ["C", 0.3333, 0.0, 0.239], ["C", 0.1667, 0.1667, 0.239], ["C", 0.3333, 0.5, 0.239], ["C", 0.5, 0.8333, 0.239], ["C", 0.5, 0.3333, 0.239], ["C", 0.6667, 0.6667, 0.239], ["C", 0.8333, 0.0, 0.239], ["C", 0.6667, 0.1667, 0.239], ["C", 0.8333, 0.5, 0.239], ["C", 0.0, 0.8333, 0.239], ["C", 0.0, 0.3333, 0.239], ["H", 0.1667, 0.6667, 0.2629], ["H", 0.3333, 0.0, 0.2629], ["H", 0.1667, 0.1667, 0.2629], ["H", 0.3333, 0.5, 0.2629], ["H", 0.5, 0.8333, 0.2629], ["H", 0.5, 0.3333, 0.2629], ["H", 0.6667, 0.6667, 0.2629], ["H", 0.8333, 0.0, 0.2629], ["H", 0.6667, 0.1667, 0.2629], ["H", 0.8333, 0.5, 0.2629], ["H", 0.0, 0.8333, 0.2629], ["H", 0.0, 0.3333, 0.2629], ["O", 0.4143, 0.6307, 0.776], ["Al", 0.5027, 0.836, 0.6738], ["O", 0.7305, 0.3221, 0.6985], ["Al", 0.7604, 0.5254, 0.8872], ["O", 0.1637, 0.6884, 0.7509], ["O", 0.8395, 0.2058, 0.6479], ["O", 0.3999, 0.9031, 0.7922], ["O", 0.025, 0.9409, 0.8461], ["O", 0.6392, 0.0152, 0.6965], ["O", 0.4792, 0.7867, 0.889], ["O", 0.5777, 0.751, 0.6999], ["O", 0.9136, 0.5685, 0.8272], ["O", 0.1209, 0.4683, 0.8571], ["O", 0.187, 0.5791, 0.9077], ["Al", 0.1415, 0.119, 0.8367], ["O", 0.7905, 0.9472, 0.8647], ["O", 0.9114, 0.3369, 0.7944], ["Ti", 0.8887, 0.327, 0.6802], ["O", 0.6688, 0.8352, 0.6493], ["Al", 0.0002, 0.6815, 0.6623], ["O", 0.6163, 0.3716, 0.8666], ["O", 0.6133, 0.1469, 0.7523], ["O", 0.83, 0.1539, 0.9647], ["O", 0.9865, 0.2545, 0.9109], ["O", 0.0832, 0.0161, 0.9035], ["Ti", 0.9536, 0.1984, 0.7837], ["Al", 0.4319, 0.3509, 0.8725], ["O", 0.4268, 0.0957, 0.7053], ["O", 0.2996, 0.7771, 0.8528], ["Ti", 0.7752, 0.9863, 0.72], ["O", 0.4742, 0.9831, 0.6487], ["O", 0.6565, 0.8367, 0.9639], ["Al", 0.1621, 0.1568, 0.6677], ["O", 0.5097, 0.5054, 0.963], ["O", 0.4585, 0.3371, 0.7039], ["O", 0.3314, 0.8192, 0.6929], ["Ti", 0.6866, 0.6759, 0.9421], ["O", 0.3946, 0.4999, 0.8729], ["O", 0.5674, 0.7809, 0.8247], ["Al", 0.258, 0.7773, 0.8152], ["O", 0.3922, 0.2707, 0.9088], ["O", 0.3064, 0.5935, 0.7265], ["O", 0.3725, 0.6915, 0.6492], ["O", 0.9932, 0.028, 0.9623], ["O", 0.5804, 0.0431, 0.8545], ["O", 0.7216, 0.591, 0.6985], ["Ti", 0.5461, 0.3342, 0.787], ["Al", 0.6083, 0.1481, 0.7137], ["Al", 0.6823, 0.9615, 0.8367], ["O", 0.6315, 0.6588, 0.7532], ["O", 0.1593, 0.8274, 0.6458], ["Al", 0.6694, 0.888, 0.8952], ["O", 0.1727, 0.9717, 0.7432], ["O", 0.9375, 0.7505, 0.7481], ["O", 0.8654, 0.8823, 0.7026], ["O", 0.15, 0.3262, 0.9634], ["O", 0.0102, 0.0201, 0.6476], ["O", 0.6431, 0.5208, 0.9167], ["Al", 0.9262, 0.8956, 0.8827], ["O", 0.6757, 0.0303, 0.913], ["Ti", 0.5969, 0.4144, 0.6778], ["O", 0.165, 0.8118, 0.9617], ["Ti", 0.9268, 0.7482, 0.8283], ["Al", 0.1861, 0.6587, 0.7121], ["O", 0.8878, 0.4839, 0.9015], ["Ti", 0.3162, 0.9687, 0.6751], ["O", 0.3429, 0.9856, 0.9006], ["O", 0.5914, 0.2323, 0.8117], ["O", 0.7445, 0.0575, 0.8027], ["O", 0.5381, 0.5106, 0.65], ["O", 0.6404, 0.3337, 0.9618], ["O", 0.7013, 0.4437, 0.7618], ["Al", 0.2626, 0.0793, 0.9153], ["Al", 0.656, 0.2397, 0.8485], ["O", 0.015, 0.5094, 0.9639], ["Ti", 0.58, 0.0051, 0.7778], ["Al", 0.4938, 0.6961, 0.7376], ["Al", 0.2258, 0.5623, 0.7666], ["O", 0.1162, 0.8186, 0.8043], ["O", 0.0489, 0.7227, 0.699], ["Al", 0.0013, 0.1839, 0.9453], ["O", 0.0657, 0.4676, 0.7004], ["O", 0.6019, 0.8891, 0.7491], ["Al", 0.0983, 0.3341, 0.7191], ["O", 0.109, 0.3641, 0.7581], ["O", 0.063, 0.1785, 0.8108], ["Ti", 0.3086, 0.1698, 0.7259], ["O", 0.1719, 0.3128, 0.6493], ["O", 0.8899, 0.065, 0.7521], ["O", 0.7883, 0.7364, 0.8055], ["O", 0.3405, 0.1767, 0.9599], ["Ti", 0.1687, 0.6523, 0.945], ["O", 0.6541, 0.3359, 0.6469], ["O", 0.8528, 0.7034, 0.8699], ["Ti", 0.9928, 0.4569, 0.8251], ["Al", 0.5022, 0.3479, 0.942], ["Ti", 0.3096, 0.6069, 0.8752], ["Al", 0.0299, 0.8752, 0.7151], ["Ti", 0.9801, 0.3915, 0.8896], ["O", 0.8463, 0.6913, 0.6485], ["Al", 0.426, 0.9214, 0.8778], ["O", 0.5267, 0.4711, 0.8078], ["O", 0.3836, 0.2407, 0.7615], ["O", 0.183, 0.2338, 0.7073], ["Ti", 0.5775, 0.6579, 0.7987], ["O", 0.1687, 0.0079, 0.6896], ["O", 0.9142, 0.2004, 0.705], ["Al", 0.7204, 0.7424, 0.6777], ["O", 0.3206, 0.1532, 0.6481], ["O", 0.1721, 0.5901, 0.8038], ["O", 0.5084, 0.9984, 0.965], ["O", 0.7681, 0.814, 0.9124], ["Al", 0.1131, 0.8118, 0.7651], ["O", 0.8278, 0.6804, 0.9634], ["O", 0.9814, 0.5145, 0.6489], ["O", 0.3224, 0.6671, 0.9645], ["Al", 0.6607, 0.0084, 0.95], ["O", 0.3131, 0.2203, 0.8478], ["O", 0.8465, 0.311, 0.855], ["Ti", 0.754, 0.6026, 0.7409]]}, "structure_after_r2scan": {"lattice_angstrom": [[9.228, 5.328, 0.0], [-9.228, 5.328, 0.0], [0.0, 0.0, 44.779]], "sites_fractional": [["Si", 0.9976, 0.4974, 0.6115], ["Si", 0.1664, 0.831, 0.609], ["Si", 0.0017, 0.0024, 0.612], ["Si", 0.1687, 0.3285, 0.6139], ["Si", 0.3403, 0.6667, 0.6136], ["Si", 0.3315, 0.164, 0.6116], ["Si", 0.5049, 0.5001, 0.6135], ["Si", 0.6683, 0.8343, 0.612], ["Si", 0.4966, 0.9958, 0.6118], ["Si", 0.6633, 0.3306, 0.6108], ["Si", 0.8334, 0.6697, 0.6104], ["Si", 0.8338, 0.1688, 0.6119], ["C", 0.1684, 0.6631, 0.5983], ["C", 0.3333, 0.9988, 0.5974], ["C", 0.1676, 0.1658, 0.597], ["C", 0.3356, 0.4978, 0.5998], ["C", 0.5025, 0.8338, 0.5978], ["C", 0.4982, 0.3323, 0.598], ["C", 0.667, 0.6675, 0.598], ["C", 0.8336, 0.0011, 0.5985], ["C", 0.6644, 0.164, 0.5982], ["C", 0.832, 0.5001, 0.5978], ["C", 1.0, 0.8339, 0.5971], ["C", 0.0027, 0.3339, 0.5987], ["Si", 0.1672, 0.6652, 0.5559], ["Si", 0.3335, 0.0001, 0.5554], ["Si", 0.167, 0.1668, 0.5557], ["Si", 0.3337, 0.4991, 0.5568], ["Si", 0.5006, 0.8336, 0.5559], ["Si", 0.4989, 0.3333, 0.5558], ["Si", 0.6663, 0.6666, 0.5557], ["Si", 0.8332, 0.0004, 0.5561], ["Si", 0.6658, 0.1655, 0.5558], ["Si", 0.833, 0.5001, 0.5556], ["Si", 0.9998, 0.8337, 0.5553], ["Si", 0.0011, 0.3336, 0.5562], ["C", 0.1667, 0.5, 0.5418], ["C", 0.3333, 0.8333, 0.5418], ["C", 0.1667, 1.0, 0.5418], ["C", 0.3333, 0.3333, 0.5418], ["C", 0.5, 0.6667, 0.5418], ["C", 0.5, 0.1667, 0.5418], ["C", 0.6667, 0.5, 0.5418], ["C", 0.8333, 0.8333, 0.5418], ["C", 0.6667, 1.0, 0.5418], ["C", 0.8333, 0.3333, 0.5418], ["C", 0.0, 0.6667, 0.5418], ["C", 0.0, 0.1667, 0.5418], ["Si", 0.1667, 0.5, 0.4995], ["Si", 0.3333, 0.8333, 0.4995], ["Si", 0.1667, 1.0, 0.4995], ["Si", 0.3333, 0.3333, 0.4995], ["Si", 0.5, 0.6667, 0.4995], ["Si", 0.5, 0.1667, 0.4995], ["Si", 0.6667, 0.5, 0.4995], ["Si", 0.8333, 0.8333, 0.4995], ["Si", 0.6667, 1.0, 0.4995], ["Si", 0.8333, 0.3333, 0.4995], ["Si", 0.0, 0.6667, 0.4995], ["Si", 0.0, 0.1667, 0.4995], ["C", 0.1667, 0.6667, 0.4854], ["C", 0.3333, 0.0, 0.4854], ["C", 0.1667, 0.1667, 0.4854], ["C", 0.3333, 0.5, 0.4854], ["C", 0.5, 0.8333, 0.4854], ["C", 0.5, 0.3333, 0.4854], ["C", 0.6667, 0.6667, 0.4854], ["C", 0.8333, 0.0, 0.4854], ["C", 0.6667, 0.1667, 0.4854], ["C", 0.8333, 0.5, 0.4854], ["C", 0.0, 0.8333, 0.4854], ["C", 0.0, 0.3333, 0.4854], ["Si", 0.1667, 0.6667, 0.4433], ["Si", 0.3333, 0.0, 0.4433], ["Si", 0.1667, 0.1667, 0.4433], ["Si", 0.3333, 0.5, 0.4433], ["Si", 0.5, 0.8333, 0.4433], ["Si", 0.5, 0.3333, 0.4433], ["Si", 0.6667, 0.6667, 0.4433], ["Si", 0.8333, 0.0, 0.4433], ["Si", 0.6667, 0.1667, 0.4433], ["Si", 0.8333, 0.5, 0.4433], ["Si", 0.0, 0.8333, 0.4433], ["Si", 0.0, 0.3333, 0.4433], ["C", 1.0, 0.5, 0.4294], ["C", 0.1667, 0.8333, 0.4294], ["C", 0.0, 0.0, 0.4294], ["C", 0.1667, 0.3333, 0.4294], ["C", 0.3333, 0.6667, 0.4294], ["C", 0.3333, 0.1667, 0.4294], ["C", 0.5, 0.5, 0.4294], ["C", 0.6667, 0.8333, 0.4294], ["C", 0.5, 1.0, 0.4294], ["C", 0.6667, 0.3333, 0.4294], ["C", 0.8333, 0.6667, 0.4294], ["C", 0.8333, 0.1667, 0.4294], ["Si", 1.0, 0.5, 0.3871], ["Si", 0.1667, 0.8333, 0.3871], ["Si", 0.0, 0.0, 0.3871], ["Si", 0.1667, 0.3333, 0.3871], ["Si", 0.3333, 0.6667, 0.3871], ["Si", 0.3333, 0.1667, 0.3871], ["Si", 0.5, 0.5, 0.3871], ["Si", 0.6667, 0.8333, 0.3871], ["Si", 0.5, 1.0, 0.3871], ["Si", 0.6667, 0.3333, 0.3871], ["Si", 0.8333, 0.6667, 0.3871], ["Si", 0.8333, 0.1667, 0.3871], ["C", 0.1667, 0.6667, 0.373], ["C", 0.3333, 0.0, 0.373], ["C", 0.1667, 0.1667, 0.373], ["C", 0.3333, 0.5, 0.373], ["C", 0.5, 0.8333, 0.373], ["C", 0.5, 0.3333, 0.373], ["C", 0.6667, 0.6667, 0.373], ["C", 0.8333, 0.0, 0.373], ["C", 0.6667, 0.1667, 0.373], ["C", 0.8333, 0.5, 0.373], ["C", 0.0, 0.8333, 0.373], ["C", 0.0, 0.3333, 0.373], ["H", 0.1667, 0.6667, 0.3491], ["H", 0.3333, 0.0, 0.3491], ["H", 0.1667, 0.1667, 0.3491], ["H", 0.3333, 0.5, 0.3491], ["H", 0.5, 0.8333, 0.3491], ["H", 0.5, 0.3333, 0.3491], ["H", 0.6667, 0.6667, 0.3491], ["H", 0.8333, 0.0, 0.3491], ["H", 0.6667, 0.1667, 0.3491], ["H", 0.8333, 0.5, 0.3491], ["H", 0.0, 0.8333, 0.3491], ["H", 0.0, 0.3333, 0.3491], ["Si", 0.0001, 0.4991, 0.001], ["Si", 0.1671, 0.8309, 0.9984], ["Si", 0.0004, 0.0052, 0.9982], ["Si", 0.1657, 0.3328, 0.0], ["Si", 0.3327, 0.6665, 0.0014], ["Si", 0.3334, 0.1706, 0.9992], ["Si", 0.4994, 0.4989, 0.0005], ["Si", 0.6646, 0.8327, 0.0011], ["Si", 0.4985, 0.0002, 0.0004], ["Si", 0.6612, 0.3322, 0.9982], ["Si", 0.8343, 0.668, 0.0004], ["Si", 0.8318, 0.1667, 0.0022], ["C", 0.166, 0.6664, 0.0149], ["C", 0.3311, 1.0, 0.0127], ["C", 0.1661, 0.1669, 0.0141], ["C", 0.3334, 0.4997, 0.0137], ["C", 0.4988, 0.8327, 0.0147], ["C", 0.4996, 0.3347, 0.0147], ["C", 0.6665, 0.6668, 0.0139], ["C", 0.8319, 0.9988, 0.0145], ["C", 0.6656, 0.1686, 0.0141], ["C", 0.8319, 0.4994, 0.0128], ["C", 0.0015, 0.8362, 0.012], ["C", 0.9989, 0.333, 0.0147], ["Si", 0.1666, 0.667, 0.0565], ["Si", 0.3325, 0.9998, 0.0555], ["Si", 0.1665, 0.1664, 0.0559], ["Si", 0.3333, 0.4993, 0.0561], ["Si", 0.4997, 0.8332, 0.0565], ["Si", 0.4998, 0.3334, 0.0562], ["Si", 0.6665, 0.6665, 0.0563], ["Si", 0.8332, 0.9995, 0.0564], ["Si", 0.6663, 0.1675, 0.0561], ["Si", 0.8326, 0.4994, 0.0557], ["Si", 0.0009, 0.8345, 0.0554], ["Si", 0.9997, 0.3332, 0.0565], ["C", 0.1667, 0.5, 0.0702], ["C", 0.3333, 0.8333, 0.0702], ["C", 0.1667, 1.0, 0.0702], ["C", 0.3333, 0.3333, 0.0702], ["C", 0.5, 0.6667, 0.0702], ["C", 0.5, 0.1667, 0.0702], ["C", 0.6667, 0.5, 0.0702], ["C", 0.8333, 0.8333, 0.0702], ["C", 0.6667, 1.0, 0.0702], ["C", 0.8333, 0.3333, 0.0702], ["C", 0.0, 0.6667, 0.0702], ["C", 0.0, 0.1667, 0.0702], ["Si", 0.1667, 0.5, 0.1125], ["Si", 0.3333, 0.8333, 0.1125], ["Si", 0.1667, 1.0, 0.1125], ["Si", 0.3333, 0.3333, 0.1125], ["Si", 0.5, 0.6667, 0.1125], ["Si", 0.5, 0.1667, 0.1125], ["Si", 0.6667, 0.5, 0.1125], ["Si", 0.8333, 0.8333, 0.1125], ["Si", 0.6667, 1.0, 0.1125], ["Si", 0.8333, 0.3333, 0.1125], ["Si", 0.0, 0.6667, 0.1125], ["Si", 0.0, 0.1667, 0.1125], ["C", 0.1667, 0.6667, 0.1265], ["C", 0.3333, 0.0, 0.1265], ["C", 0.1667, 0.1667, 0.1265], ["C", 0.3333, 0.5, 0.1265], ["C", 0.5, 0.8333, 0.1265], ["C", 0.5, 0.3333, 0.1265], ["C", 0.6667, 0.6667, 0.1265], ["C", 0.8333, 0.0, 0.1265], ["C", 0.6667, 0.1667, 0.1265], ["C", 0.8333, 0.5, 0.1265], ["C", 0.0, 0.8333, 0.1265], ["C", 0.0, 0.3333, 0.1265], ["Si", 0.1667, 0.6667, 0.1687], ["Si", 0.3333, 0.0, 0.1687], ["Si", 0.1667, 0.1667, 0.1687], ["Si", 0.3333, 0.5, 0.1687], ["Si", 0.5, 0.8333, 0.1687], ["Si", 0.5, 0.3333, 0.1687], ["Si", 0.6667, 0.6667, 0.1687], ["Si", 0.8333, 0.0, 0.1687], ["Si", 0.6667, 0.1667, 0.1687], ["Si", 0.8333, 0.5, 0.1687], ["Si", 0.0, 0.8333, 0.1687], ["Si", 0.0, 0.3333, 0.1687], ["C", 1.0, 0.5, 0.1826], ["C", 0.1667, 0.8333, 0.1826], ["C", 0.0, 0.0, 0.1826], ["C", 0.1667, 0.3333, 0.1826], ["C", 0.3333, 0.6667, 0.1826], ["C", 0.3333, 0.1667, 0.1826], ["C", 0.5, 0.5, 0.1826], ["C", 0.6667, 0.8333, 0.1826], ["C", 0.5, 1.0, 0.1826], ["C", 0.6667, 0.3333, 0.1826], ["C", 0.8333, 0.6667, 0.1826], ["C", 0.8333, 0.1667, 0.1826], ["Si", 1.0, 0.5, 0.2249], ["Si", 0.1667, 0.8333, 0.2249], ["Si", 0.0, 0.0, 0.2249], ["Si", 0.1667, 0.3333, 0.2249], ["Si", 0.3333, 0.6667, 0.2249], ["Si", 0.3333, 0.1667, 0.2249], ["Si", 0.5, 0.5, 0.2249], ["Si", 0.6667, 0.8333, 0.2249], ["Si", 0.5, 1.0, 0.2249], ["Si", 0.6667, 0.3333, 0.2249], ["Si", 0.8333, 0.6667, 0.2249], ["Si", 0.8333, 0.1667, 0.2249], ["C", 0.1667, 0.6667, 0.239], ["C", 0.3333, 0.0, 0.239], ["C", 0.1667, 0.1667, 0.239], ["C", 0.3333, 0.5, 0.239], ["C", 0.5, 0.8333, 0.239], ["C", 0.5, 0.3333, 0.239], ["C", 0.6667, 0.6667, 0.239], ["C", 0.8333, 0.0, 0.239], ["C", 0.6667, 0.1667, 0.239], ["C", 0.8333, 0.5, 0.239], ["C", 0.0, 0.8333, 0.239], ["C", 0.0, 0.3333, 0.239], ["H", 0.1667, 0.6667, 0.2629], ["H", 0.3333, 0.0, 0.2629], ["H", 0.1667, 0.1667, 0.2629], ["H", 0.3333, 0.5, 0.2629], ["H", 0.5, 0.8333, 0.2629], ["H", 0.5, 0.3333, 0.2629], ["H", 0.6667, 0.6667, 0.2629], ["H", 0.8333, 0.0, 0.2629], ["H", 0.6667, 0.1667, 0.2629], ["H", 0.8333, 0.5, 0.2629], ["H", 0.0, 0.8333, 0.2629], ["H", 0.0, 0.3333, 0.2629], ["O", 0.4099, 0.6032, 0.7744], ["Al", 0.5037, 0.8181, 0.6732], ["O", 0.7286, 0.3007, 0.6987], ["Al", 0.7564, 0.5034, 0.8869], ["O", 0.1617, 0.6626, 0.7502], ["O", 0.8341, 0.1906, 0.648], ["O", 0.4003, 0.871, 0.7916], ["O", 0.9945, 0.9018, 0.838], ["O", 0.6363, 0.9921, 0.6964], ["O", 0.4739, 0.7729, 0.8886], ["O", 0.5694, 0.7215, 0.6981], ["O", 0.9136, 0.5338, 0.828], ["O", 0.1192, 0.4446, 0.8576], ["O", 0.1862, 0.5667, 0.9074], ["Al", 0.1088, 0.088, 0.8453], ["O", 0.777, 0.9246, 0.8627], ["O", 0.9017, 0.3019, 0.7936], ["Ti", 0.8862, 0.31, 0.68], ["O", 0.6658, 0.8252, 0.6492], ["Al", 0.9957, 0.6686, 0.662], ["O", 0.6151, 0.3491, 0.866], ["O", 0.613, 0.1199, 0.7516], ["O", 0.8307, 0.1528, 0.9648], ["O", 0.9917, 0.2434, 0.9113], ["O", 0.0705, 0.0194, 0.8864], ["Ti", 0.9544, 0.1712, 0.7847], ["Al", 0.4396, 0.3436, 0.872], ["O", 0.425, 0.0756, 0.7053], ["O", 0.2947, 0.7424, 0.85], ["Ti", 0.7803, 0.9698, 0.7191], ["O", 0.4709, 0.9728, 0.6489], ["O", 0.6605, 0.8333, 0.9633], ["Al", 0.1621, 0.147, 0.6671], ["O", 0.5133, 0.5037, 0.9628], ["O", 0.4554, 0.3192, 0.7041], ["O", 0.3321, 0.8012, 0.6934], ["Ti", 0.6842, 0.6626, 0.9414], ["O", 0.3965, 0.4845, 0.8719], ["O", 0.5668, 0.7451, 0.8234], ["Al", 0.2512, 0.7409, 0.8123], ["O", 0.3945, 0.256, 0.9081], ["O", 0.3004, 0.5641, 0.7252], ["O", 0.3689, 0.6801, 0.6489], ["O", 0.9964, 0.0272, 0.9621], ["O", 0.5758, 0.0165, 0.8523], ["O", 0.7219, 0.5696, 0.6977], ["Ti", 0.5446, 0.3068, 0.7854], ["Al", 0.6063, 0.1263, 0.713], ["Al", 0.6693, 0.9287, 0.834], ["O", 0.6204, 0.621, 0.7513], ["O", 0.1552, 0.8166, 0.6459], ["Al", 0.6643, 0.8773, 0.8948], ["O", 0.1677, 0.9481, 0.7428], ["O", 0.9324, 0.7261, 0.7469], ["O", 0.8613, 0.8605, 0.7018], ["O", 0.1499, 0.328, 0.9642], ["O", 0.009, 0.0112, 0.6478], ["O", 0.6408, 0.5066, 0.9158], ["Al", 0.8962, 0.8597, 0.8761], ["O", 0.6809, 0.0228, 0.9127], ["Ti", 0.5894, 0.3994, 0.6768], ["O", 0.1655, 0.8039, 0.9617], ["Ti", 0.9194, 0.7111, 0.8246], ["Al", 0.1853, 0.6374, 0.7111], ["O", 0.8859, 0.4667, 0.9014], ["Ti", 0.3126, 0.9472, 0.6751], ["O", 0.3233, 0.9637, 0.8906], ["O", 0.5872, 0.2094, 0.8118], ["O", 0.7391, 0.0249, 0.8008], ["O", 0.5412, 0.5092, 0.6504], ["O", 0.6418, 0.331, 0.9624], ["O", 0.7026, 0.4159, 0.7611], ["Al", 0.2619, 0.0837, 0.8927], ["Al", 0.6559, 0.216, 0.8477], ["O", 0.016, 0.5057, 0.9641], ["Ti", 0.5779, 0.9723, 0.7755], ["Al", 0.4899, 0.6664, 0.7355], ["Al", 0.2216, 0.5325, 0.7652], ["O", 0.1091, 0.7804, 0.8024], ["O", 0.0504, 0.7071, 0.6985], ["Al", 0.0027, 0.184, 0.947], ["O", 0.0607, 0.4477, 0.7005], ["O", 0.6032, 0.8589, 0.7475], ["Al", 0.097, 0.3153, 0.7186], ["O", 0.107, 0.3356, 0.758], ["O", 0.0524, 0.1668, 0.8171], ["Ti", 0.3063, 0.1483, 0.7246], ["O", 0.1678, 0.3043, 0.6497], ["O", 0.8901, 0.0392, 0.752], ["O", 0.7761, 0.6831, 0.8013], ["O", 0.3468, 0.1939, 0.9637], ["Ti", 0.1689, 0.6455, 0.9448], ["O", 0.6528, 0.3258, 0.647], ["O", 0.8418, 0.6737, 0.8673], ["Ti", 0.9902, 0.4215, 0.8246], ["Al", 0.4945, 0.3316, 0.9431], ["Ti", 0.3046, 0.5865, 0.8749], ["Al", 0.027, 0.8565, 0.7143], ["Ti", 0.9781, 0.3743, 0.8895], ["O", 0.8443, 0.684, 0.6485], ["Al", 0.4152, 0.8939, 0.8729], ["O", 0.5106, 0.4326, 0.8074], ["O", 0.3827, 0.2115, 0.7607], ["O", 0.1806, 0.2155, 0.7067], ["Ti", 0.569, 0.6202, 0.7967], ["O", 0.1686, 0.9932, 0.6895], ["O", 0.9117, 0.1813, 0.7053], ["Al", 0.7133, 0.7191, 0.6757], ["O", 0.3217, 0.1505, 0.6484], ["O", 0.1662, 0.5532, 0.8025], ["O", 0.5133, 0.997, 0.9647], ["O", 0.764, 0.798, 0.9098], ["Al", 0.1081, 0.7853, 0.7633], ["O", 0.8266, 0.6746, 0.9631], ["O", 0.9788, 0.5034, 0.6489], ["O", 0.3225, 0.6626, 0.9644], ["Al", 0.6641, 0.0041, 0.9497], ["O", 0.2942, 0.1814, 0.8556], ["O", 0.8438, 0.2822, 0.8554], ["Ti", 0.7511, 0.5741, 0.74]]}, "definitions": "The barrier for holes is the channel's valence edge less the insulator's, and that for electrons is the insulator's conduction edge less the channel's. By our own rule, the glass's valence edge passes over one filled level for every 20 anions, which in oxides usually puts it 0.2 to 0.7 eV under the highest, and with nitrogen can put it further. Its conduction edge passes over up to as many empty levels that are spread over fewer than ten atoms.", "run_times": ["r²SCAN and HSE06 on the channel's crystal (8 atoms): 8 s on 16 vCPUs (Intel Xeon).", "melt, quench and vibrations of the glass with PET-MAD, 6 runs (116 atoms): 2,642 to 3,675 s each on 4 vCPUs (AMD EPYC).", "r²SCAN relaxation of the glass in the DFT code, 6 runs (116 atoms): 158 to 396 s each on 16 vCPUs (AMD EPYC, Intel Xeon).", "levels of the glass in the DFT code, once with HSE06 and twice with dielectric-dependent PBE0, 6 runs (116 atoms): 231 to 496 s each on 16 vCPUs (AMD EPYC, Intel Xeon).", "melt and quench of the insulator on the channel with PET-MAD, 10 runs (288 atoms): 1,000 to 1,535 s each on 16 vCPUs (AMD EPYC, Intel Xeon).", "r²SCAN relaxation of the stack in the DFT code, 10 runs (384 atoms): 175 to 485 s each on 16 vCPUs (AMD EPYC, Intel Xeon)."]}